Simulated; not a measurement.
{"formula": "Hf2CrAl", "space_group": "P4/mmm", "property": "Bader charges", "method": {"name": "r²SCAN, with Bader's analysis of the density", "program": "our DFT code", "known_error": "In our tests on over 100 crystals, our DFT code's and VASP's mean charges of an element differed by 0.01 e in the median, and by about 0.3 e at most, in perchlorates, where our DFT code's match a calculation with all the electrons."}, "notes": ["A Bader charge is not an oxidation state: in a salt it's usually smaller, and in an alloy it also counts how the atoms share the space.", "Our own script averages the atoms' charges, and gives any maximum of the density on a bond between two like atoms of a non-metal or metalloid to those atoms.", "Electrons between the atoms, as in an electride, count as an atom's unless the density has a maximum there.", "The values leave out spin–orbit coupling.", "The remaining notes are on the crystal's structure and ground state.", "r²SCAN puts the magnetic metals Cr, Fe and Co too low in energy beside many of their compounds, so one that has been made can seem unstable, most of all where that element is among its competing phases.", "r²SCAN can give a metal moments that are too large, or that the real one lacks, and can choose the wrong order."], "caution": "The crystal's structure or ground state is in some doubt; see the notes after the results.", "values": {"mean_charges_e": {"Hf": 0.87, "Cr": -0.85, "Al": -0.89}, "mean_basin_volumes_Å3": {"Hf": 16.5, "Cr": 17.4, "Al": 20.2}}, "structure": {"cell": {"a": 3.295, "c": 6.505}, "sites": [["Hf", "2g", 0, 0, 0.2329], ["Cr", "1c", 0.5, 0.5, 0], ["Al", "1d", 0.5, 0.5, 0.5]], "relaxed_in": "r²SCAN", "starting_structure": "a calculated one from the Alexandria database"}, "ground_state": {"method": "r²SCAN", "program": "our DFT code", "energy_above_hull_meV_per_atom": 121, "magnetic_order": "ferromagnetic", "kind_of_order_is_decided_in_this_method": false}, "notes_on_the_results": {"notes": ["The remaining notes are on the crystal's structure and ground state.", "The magnetic order is undecided, since the lowest states are too close to rank with confidence."]}, "run_times": {"this_property": ["Our DFT code, r²SCAN single point with Bader charges (4 atoms, 3,072 k-points, spin-polarised): 2.4 min on 4 vCPUs (Intel Xeon)."]}}